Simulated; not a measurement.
{"material": "amorphous Al₇₆Hf₂₄ oxide", "family": "amorphous high-κ oxides", "design": {"base": "Al", "second": "Hf", "second_percent": 24, "third": null, "third_percent": 0, "fourth": null, "fourth_percent": 0, "nitrogen": 0}, "nominal_atomic_percent": {"Al": 29.01, "Hf": 9.16, "O": 61.83}, "method": "One cell of this glass, which learned potentials quenched from the melt and DFT then relaxed. One cell's values scatter about the glass's. Springs kept the hot anions from pairing. So fast a quench leaves more disorder than a real glass has, and the composition may really crystallise or unmix. VASP then calculated the cells in r²SCAN+rVV10 at one k-point, without spin. A cell counts as relaxed if no force is over 0.15 eV/Å. A learned potential proposes how the ions follow a strain or a field, and directions in which it slides are pinned. That can leave one cell's modulus a fifth too high. The moduli are Voigt's averages, an upper bound. Neighbours are counted within 1.32 times the cation's usual distance to its three nearest anions, and their means are over the cations. The mean bond length averages each kind of bond's median. The formation energy is from the elements' crystals and molecules, whose runs had their own cutoff and k-meshes, with no correction. The electrons' responses are plain r²SCAN's. The spectrum is of independent electrons on a finer mesh, with the empty bands raised by HSE06's shift. Tauc's line is fitted where α is 30,000 to 200,000 per cm, and no gap is given where it ends well below the cells' lowest transitions. The index is at 633 nm, from ε∞ in a finite field, with that spectrum's dispersion.", "check_against_measurements": {"summary": "Against measurements on dense films and bulk glasses of oxides and oxynitrides, this method's mean error, and its root-mean-square error in a change, were: density 1% low and 5% (45 cases); Young's modulus 18% low and 21% (29 cases); index 1% high and 3% (34 cases); dielectric constant κ 3% low and 37% (76 cases); Tauc gap 13% low and 23% (31 cases, and 1 with no value). Over amorphous materials of all sorts, they were 1% high and 2% for 50 bond lengths, and 1% high and 13% for 53 coordination numbers. No formation energy or thermal conductivity was compared.", "properties": {"density": {"bar": "met", "least_change_taken_as_resolved": "12%"}, "Young's modulus": {"bar": "missed, with an error in a change of 21% (23% among films), against a bar of 11% and 64% for predicting no change", "least_change_taken_as_resolved": "26%"}, "refractive index": {"bar": "missed, with an error in a change of 4.1% among films, against a bar of 3.5% and 19% for predicting no change", "least_change_taken_as_resolved": "7%"}, "dielectric constant κ": {"bar": "missed, with an error in a change of 37% (45% among films), against a bar of 15% and 90% for predicting no change", "least_change_taken_as_resolved": "57%"}, "Tauc gap": {"bar": "missed, with an error in a change of 23%, against a bar of 9% and 39% for predicting no change", "least_change_taken_as_resolved": "26%"}, "mean bond length": {"bar": "missed, with an error in a change of 2.7% among films, against a bar of 2% and 22% for predicting no change", "least_change_taken_as_resolved": "4%"}, "mean coordination number": {"bar": "missed, with an error in a change of 13% (15% among films), against a bar of 10% and 69% for predicting no change", "least_change_taken_as_resolved": "17%"}}}, "atoms_in_the_cell": {"Al": 30, "Hf": 9, "O": 63}, "density_g_per_cm3": 4.85, "youngs_modulus_gpa": 150.4, "mean_coordination": 5.0, "mean_bond_length_angstrom": 1.892, "formation_energy_ev_per_atom": -3.34, "bulk_modulus_gpa": 123.221, "shear_modulus_gpa": 57.999, "failures": [], "structure_from_the_learned_potential": {"cubic_cell_side_angstrom": 10.56, "positions_angstrom": {"Al": [[0.452, 2.892, 1.023], [8.41, 3.147, 0.067], [1.691, 9.663, 1.996], [8.364, 7.586, 5.464], [9.247, 5.844, 0.613], [7.048, 10.03, 7.148], [5.619, 3.008, 8.856], [2.628, 3.01, 10.043], [6.772, 5.238, 7.864], [0.146, 6.462, 2.731], [5.012, 4.79, 5.558], [2.149, 4.29, 2.613], [8.468, 7.336, 8.38], [0.098, 5.155, 5.207], [2.532, 6.897, 4.297], [5.546, 1.786, 0.574], [8.971, 0.46, 1.702], [7.456, 8.745, 3.105], [7.849, 5.712, 3.663], [0.04, 9.381, 4.05], [4.345, 0.003, 8.131], [4.101, 9.72, 0.708], [10.236, 9.24, 7.391], [6.189, 0.297, 3.895], [3.192, 2.342, 6.955], [8.803, 0.863, 8.854], [5.364, 3.172, 3.386], [6.487, 2.09, 6.474], [3.49, 6.875, 1.434], [6.182, 4.81, 1.379]], "Hf": [[5.218, 7.914, 5.364], [2.377, 5.318, 7.28], [10.068, 4.248, 8.361], [2.864, 1.523, 3.276], [6.964, 9.243, 10.275], [0.979, 7.383, 9.904], [4.787, 6.683, 9.475], [1.487, 0.028, 9.376], [2.492, 10.051, 5.781]], "O": [[8.543, 5.439, 8.028], [7.805, 1.061, 7.416], [5.866, 3.243, 5.107], [9.022, 5.834, 5.016], [0.587, 4.908, 3.515], [3.703, 6.634, 7.779], [5.982, 10.11, 8.579], [6.995, 8.486, 6.292], [3.205, 8.566, 1.834], [3.585, 3.536, 3.364], [9.197, 2.591, 9.078], [6.421, 0.543, 5.596], [0.425, 6.499, 1.052], [4.882, 1.818, 7.561], [3.461, 10.139, 9.631], [9.455, 7.686, 6.887], [0.882, 7.821, 3.561], [0.91, 5.713, 8.644], [1.829, 10.303, 3.775], [3.218, 8.398, 4.857], [5.652, 0.078, 0.783], [1.276, 2.582, 2.628], [3.62, 4.005, 6.325], [7.058, 7.19, 4.135], [7.582, 8.421, 1.4], [4.98, 1.391, 3.31], [1.253, 1.84, 10.31], [0.282, 4.051, 6.544], [9.393, 7.092, 9.868], [2.377, 3.407, 8.33], [5.65, 3.144, 1.628], [4.278, 2.409, 10.035], [8.977, 6.102, 2.384], [6.113, 5.903, 6.373], [7.688, 4.805, 0.474], [2.934, 1.461, 5.35], [2.942, 0.425, 1.555], [8.943, 8.755, 4.236], [4.228, 6.177, 4.753], [4.951, 5.959, 0.989], [1.546, 6.15, 5.619], [1.112, 9.256, 0.308], [0.446, 9.682, 5.815], [2.571, 0.682, 7.633], [6.745, 7.058, 8.845], [2.872, 6.816, 10.334], [10.356, 0.279, 8.251], [5.434, 4.783, 9.078], [6.527, 4.728, 3.142], [9.319, 2.211, 1.36], [2.638, 6.04, 2.702], [6.775, 3.485, 7.529], [5.76, 9.162, 3.793], [1.102, 8.698, 8.325], [6.833, 2.374, 10.06], [8.443, 0.183, 10.542], [2.069, 4.01, 0.814], [7.663, 0.148, 2.894], [10.03, 4.246, 0.077], [5.106, 8.364, 10.541], [4.294, 9.491, 6.685], [10.398, 10.169, 2.399], [8.359, 9.232, 8.437]]}}, "structure_relaxed_by_dft": {"cubic_cell_side_angstrom": 10.544, "positions_angstrom": {"Al": [[0.443, 2.893, 1.025], [8.393, 3.14, 0.059], [1.691, 9.648, 2.0], [8.348, 7.563, 5.46], [9.228, 5.841, 0.609], [7.031, 10.027, 7.12], [5.608, 3.004, 8.838], [2.617, 3.002, 10.029], [6.764, 5.231, 7.854], [0.144, 6.453, 2.726], [5.012, 4.788, 5.548], [2.143, 4.287, 2.606], [8.467, 7.321, 8.359], [0.098, 5.134, 5.197], [2.533, 6.891, 4.284], [5.537, 1.774, 0.568], [8.954, 0.458, 1.7], [7.439, 8.722, 3.106], [7.832, 5.696, 3.658], [0.033, 9.366, 4.046], [4.345, 0.004, 8.124], [4.099, 9.71, 0.718], [10.207, 9.233, 7.379], [6.171, 0.289, 3.883], [3.182, 2.339, 6.947], [8.792, 0.854, 8.836], [5.351, 3.167, 3.377], [6.479, 2.09, 6.456], [3.494, 6.867, 1.43], [6.173, 4.797, 1.37]], "Hf": [[5.202, 7.893, 5.38], [2.372, 5.317, 7.259], [10.066, 4.234, 8.355], [2.854, 1.526, 3.277], [6.965, 9.201, 10.25], [0.975, 7.374, 9.892], [4.777, 6.686, 9.453], [1.486, 0.023, 9.36], [2.477, 10.035, 5.782]], "O": [[8.53, 5.43, 8.03], [7.791, 1.071, 7.4], [5.861, 3.239, 5.096], [9.008, 5.812, 5.009], [0.587, 4.899, 3.508], [3.694, 6.651, 7.748], [5.984, 10.09, 8.57], [6.991, 8.472, 6.289], [3.203, 8.555, 1.833], [3.579, 3.538, 3.362], [9.184, 2.582, 9.064], [6.4, 0.537, 5.586], [0.427, 6.48, 1.049], [4.873, 1.811, 7.552], [3.463, 10.121, 9.621], [9.451, 7.66, 6.871], [0.88, 7.814, 3.552], [0.916, 5.706, 8.633], [1.836, 10.286, 3.776], [3.212, 8.385, 4.859], [5.656, 0.07, 0.784], [1.268, 2.583, 2.624], [3.631, 4.001, 6.332], [7.041, 7.169, 4.138], [7.574, 8.391, 1.402], [4.962, 1.387, 3.304], [1.242, 1.833, 10.299], [0.287, 4.04, 6.536], [9.375, 7.099, 9.856], [2.358, 3.398, 8.316], [5.648, 3.131, 1.622], [4.267, 2.402, 10.015], [8.961, 6.079, 2.379], [6.103, 5.909, 6.369], [7.673, 4.794, 0.456], [2.92, 1.469, 5.349], [2.94, 0.43, 1.552], [8.924, 8.732, 4.23], [4.218, 6.164, 4.743], [4.947, 5.948, 0.982], [1.543, 6.137, 5.6], [1.115, 9.239, 0.315], [0.433, 9.669, 5.804], [2.571, 0.677, 7.628], [6.744, 7.076, 8.845], [2.87, 6.812, 10.313], [10.351, 0.296, 8.229], [5.418, 4.782, 9.06], [6.507, 4.72, 3.138], [9.296, 2.208, 1.359], [2.633, 6.036, 2.694], [6.76, 3.485, 7.513], [5.746, 9.141, 3.791], [1.099, 8.693, 8.31], [6.82, 2.366, 10.035], [8.437, 0.172, 10.524], [2.066, 4.009, 0.808], [7.649, 0.144, 2.891], [10.017, 4.243, 0.073], [5.099, 8.349, 10.539], [4.294, 9.481, 6.679], [10.383, 10.16, 2.4], [8.373, 9.231, 8.402]]}}, "run_times": ["melt and quench on the learned potential PET-MAD-S 1.6 (with VASP's single points, to correct its pressure), 6 runs (97 to 102 atoms): 4,713 to 5,600 s each on 4 vCPUs (AMD EPYC, Intel Xeon).", "r²SCAN+rVV10 relaxation in VASP, 6 runs (97 to 102 atoms): 201 to 597 s each on 16 vCPUs (AMD EPYC, Intel Xeon).", "r²SCAN response to a field in VASP, 4 runs (97 to 102 atoms): 505 to 819 s each on 16 vCPUs (AMD EPYC, Intel Xeon).", "r²SCAN+rVV10 force constants in VASP, 4 runs (97 to 102 atoms): 558 to 640 s each on 16 vCPUs (AMD EPYC, Intel Xeon).", "r²SCAN+rVV10 elastic constants in VASP, 6 runs (97 to 102 atoms): 595 to 1,045 s each on 16 vCPUs (AMD EPYC, Intel Xeon).", "HSE06 levels in VASP, 4 runs (97 to 102 atoms): 104 to 175 s each on 16 vCPUs (AMD EPYC).", "r²SCAN optical spectrum in VASP, 4 runs (97 to 102 atoms): 304 to 731 s each on 16 vCPUs (AMD EPYC, Intel Xeon)."]}